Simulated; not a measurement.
{"material": "amorphous Hf₆₇Zr₂₀Si₁₃ oxide", "nominal_atomic_percent": {"Hf": 22.33, "O": 66.67, "Si": 4.33, "Zr": 6.67}, "how_its_cells_were_made": "The learned potential PET-MAD-S 1.6 cooled 6 melts of about 100 atoms (starting temperature 4000 to 4500 K) at 88 to 99 K/ps, with its pressure corrected to DFT's, to 45% of their starting temperature, and then to 300 K in a few ps. VASP, in r²SCAN+rVV10 without spin, then relaxed each glass's atoms and volume at 0 K. Springs kept the hot anions from pairing. So fast a quench leaves more disorder than a real glass has, and the composition may really crystallise or unmix.", "cells": 6, "density": {"method": "The volume that VASP's r²SCAN+rVV10 gave after the learned potential's quench.", "known_error": "It was 4% from the measured density (root mean square) in 45 oxide glasses and dense films.", "g_per_cm3": 7.75}, "thermal_conductivity": {"method": "Calculated by the harmonic theory of Allen and Feldman, in r²SCAN+rVV10 without spin, by our plane-wave PAW DFT code. That relaxed each cell's atoms again at its volume, to 0.003 eV/Å, and found its force constants by perturbation theory, at 500 eV and Γ. They were interpolated to 4×4×4 wavevectors, with the long-ranged forces of the Born charges. A mode's diffusivity sums its couplings to the others by the heat flux, and we gave that sum's delta function a Gaussian's standard deviation of 1.1 to 1.2 meV, which is four spacings of the lower half of the modes. The modes have Bose–Einstein statistics, and the structure is frozen at every temperature. Anharmonicity, the long free paths of sound waves, any electrons' heat and a film's interfaces are left out.", "known_error": "It usually reads low, and it failed its check on films. For about 55 bulk oxide glasses at room temperature, it gave a median 0.8 of the measured value, and 0.65 to 1.1 for eight in ten. About a quarter of those were measured as diffusivities, which we multiplied by our own heat capacities. For 19 oxide and nitride films the median was 0.8 too, but that range was 0.5 to 1.6, and it predicted the changes between one laboratory's films no better than assuming none. In–Zn and In–Ga–Zn oxides read 0.45 to 0.75, and no oxide of Hf or Zr could be checked. Other temperatures are nearly unchecked, and the cold values can be much lower still, as Si₃N₄'s was at 100 K.", "numerical_tests": "In tests on three to fourteen oxide cells each, other k-points, a higher cutoff or HSE06 moved the value at 300 K by under 2%. Twice the atoms moved Al₂O₃'s by 2%, and SiO₂'s by −1 ± 8%. VASP's force constants, with our own sum, agreed within 3% in two cells.", "cautions": ["Some of these results are doubtful; see the notes after them."], "at_300_k_w_per_m_k": 0.812, "its_standard_error_over_the_cells": 0.01, "by_cell_at_300_k_w_per_m_k": {"1": 0.845, "2": 0.764, "3": 0.833, "4": 0.778, "5": 0.835, "6": 0.819}, "thermal_diffusivity_at_300_k_mm2_per_s": 0.33, "by_temperature_w_per_m_k": {"100 K": 0.39, "150 K": 0.545, "200 K": 0.663, "250 K": 0.75, "300 K": 0.812, "400 K": 0.891, "500 K": 0.936, "600 K": 0.963}, "notes_on_the_results": {"cautions": ["In cell 3, some interpolated modes away from Γ are imaginary, and are left out."]}}, "minimum_thermal_conductivity": {"method": "Cahill and Pohl's formula, for comparison, with the speeds of sound from Voigt's averages of VASP's r²SCAN+rVV10 elastic constants. For those a learned potential proposed how the ions follow a strain.", "known_error": "For about 75 oxides and nitrides, the value at 300 K was a median 1.0 times the measured one, and 0.7 to 1.6 for eight in ten. Such cells' Young's moduli average about a fifth under the measured ones, so the speeds are probably a tenth low.", "longitudinal_and_transverse_speeds_km_per_s": [5.0, 2.65], "at_300_k_w_per_m_k": 0.96, "at_high_temperature_w_per_m_k": 1.1}, "thermodynamics": {"method": "Our harmonic sums over the same r²SCAN+rVV10 modes of our DFT code, at constant volume.", "known_error": "They weren't checked against measurements. They leave out anharmonicity, expansion, the glass transition and the configurational entropy.", "heat_capacity_j_per_g_k": {"100 K": 0.129, "150 K": 0.195, "200 K": 0.247, "250 K": 0.287, "300 K": 0.317, "400 K": 0.356, "500 K": 0.379, "600 K": 0.393}, "vibrational_entropy_at_300_k_j_per_k_and_mole_of_atoms": 19.1, "zero_point_energy_mev_per_atom": 72.5}, "vibrations": {"method": "Our sums over the same harmonic r²SCAN+rVV10 modes and Allen–Feldman diffusivities of our DFT code, with the cells pooled. A participation ratio is 1 where all atoms share a mode's energy equally.", "known_error": "They weren't checked against measurements. In four cells of various glasses, VASP's wavenumbers agreed within about 5 cm⁻¹ (root mean square). So small a cell describes the lowest band poorly, and overstates a localised mode's participation ratio.", "columns": ["per cent of the modes", "their mean diffusivity in mm²/s", "per cent of the conductivity at 300 K", "their mean participation ratio at Γ", "per cent of the infrared intensity at Γ, by the Born charges of every cell"], "by_wavenumber_per_cm": {"0 to 100": [8.7, 0.553, 19.5, 0.22, 0.7], "100 to 200": [17.8, 0.366, 25.7, 0.29, 4.4], "200 to 300": [15.6, 0.269, 15.3, 0.37, 15.2], "300 to 400": [13.7, 0.293, 13.1, 0.37, 23.8], "400 to 500": [13.5, 0.301, 11.5, 0.34, 20.9], "500 to 600": [12.1, 0.276, 8.0, 0.3, 13.4], "600 to 700": [6.9, 0.326, 4.4, 0.26, 6.8], "700 to 800": [5.6, 0.215, 1.9, 0.18, 3.8], "800 to 900": [3.1, 0.097, 0.4, 0.07, 3.9], "900 to 1000": [2.0, 0.086, 0.2, 0.05, 3.9], "1000 to 1100": [1.0, 0.056, 0.0, 0.04, 2.6], "1100 to 1200": [0.1, 0.024, 0.0, 0.02, 0.3], "1200 to 1300": [0.1, 0.015, 0.0, 0.02, 0.1]}}, "dielectric_response": {"method": "Perturbation theory in r²SCAN+rVV10 by our DFT code, on a shifted 2×2×2 mesh, with the ions' part from the harmonic modes at Γ. One soft mode can dominate that part in a cell, so these are medians over every cell.", "known_error": "These weren't themselves checked against measurements. In 356 oxide cells both constants were a median 2% above those of a method in VASP, whose static constant erred by about 25% against measured oxides. That one was 1.6 to 1.8 times too high for five of nine films with much La or Zr, and only 0.4 to 0.6 of the four highest measured constants, those of Nb₂O₅, SrTa₂O₆, LaLuO₃ and a bismuth borate.", "electronic_dielectric_constant": 4.18, "static_dielectric_constant": 17.8, "mean_born_charges_e": {"Hf": 4.97, "O": -2.41, "Si": 3.57, "Zr": 5.06}}, "run_times": ["r²SCAN+rVV10 relaxation, perturbation theory with a field and Allen–Feldman sums in our DFT code, 6 runs (99 to 102 atoms): 742 to 884 s each on 16 vCPUs (AMD EPYC)."]}